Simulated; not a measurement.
{"formula": "LaGeBO5", "space_group": "P3_1", "property": "point defect", "of": {"defect": "Ge vacancy"}, "method": {"name": "HSE06 supercell at one k-point, with the atoms held where r²SCAN left them after a search in PBEsol, and corrected for its size", "program": "VASP 6.6.1, with our DFT code for the band gap and the permittivities, and pydefect 0.10.1 for the correction"}, "notes": ["Charges from +2 to −4 were calculated, in a supercell of 72 atoms whose images lie 9.8 Å apart. There, at one mean-value k-point, away from Γ, VASP relaxed 62 defect structures with PBEsol, and then, with r²SCAN, the best at each charge that the defect held. A relaxation stops, often at its first step in the second functional, once it is predicted to gain under 4 meV more in the first or 8 meV in the second, and that gain is counted. One that runs out of steps may have up to 50 meV left. The size correction (after Kumagai and Oba) uses a static permittivity of 11.3 to 11.8 by axis.", "Only the nearest neighbours are listed, so longer bonds may be left out.", "The remaining notes are on the crystal's structure and ground state.", "The gap in r²SCAN is typically 20 to 30% too narrow, by our tests."], "caution": "Some of these results are doubtful; see the notes after them.", "structure": {"cell": {"a": 7.016, "c": 6.866}, "sites": [["La", "3a", 0.0017, 0.412, 0], ["Ge", "3a", 0.4207, 0.006, 0.167], ["B", "3a", 0.0144, 0.8992, 0.9736], ["O", "3a", 0.0137, 0.0571, 0.11], ["O", "3a", 0.1394, 0.6126, 0.6728], ["O", "3a", 0.1549, 0.3479, 0.3452], ["O", "3a", 0.3266, 0.1419, 0.3257], ["O", "3a", 0.5478, 0.3897, 0.6564]], "relaxed_in": "r²SCAN", "starting_structure": "a measured one from the Crystallography Open Database"}, "values": {"host_band_gap_eV": 6.09, "stable_charges": [2, 1, 0, -2, -4], "further_charges_may_be_stable": true, "transition_levels": [{"charges": "+2/+1", "above_valence_band_eV": 1.74, "below_conduction_band_eV": 4.35}, {"charges": "+1/0", "above_valence_band_eV": 1.8, "below_conduction_band_eV": 4.29}, {"charges": "0/-2", "above_valence_band_eV": 2.41, "below_conduction_band_eV": 3.69}, {"charges": "-2/-4", "above_valence_band_eV": 2.62, "below_conduction_band_eV": 3.47}]}, "ground_state": {"method": "r²SCAN", "program": "our DFT code", "energy_above_hull_meV_per_atom": 0, "magnetic_order": "none"}, "notes_on_the_results": {"notes": ["VASP then ran HSE06 on seven of the defect's structures and on the perfect cell, with the atoms held. Those are the states that were stable in r²SCAN or might become so, and the hybrid hasn't tested any other charge. The valence-band top is the perfect cell's highest level, moved by r²SCAN's step from its k-point to the true top, and the gap of 6.1 eV is HSE06's by our DFT code.", "As the Fermi level rises through the gap, the defect's charge goes from +2 to +1, then 0, then −2, then −4. (+2/+1) lies 1.74 eV above the valence-band top and 4.35 eV below the conduction-band bottom. (+1/0) lies 1.80 eV above the valence-band top and 4.29 eV below the conduction-band bottom. (0/−2) lies 2.41 eV above the valence-band top and 3.69 eV below the conduction-band bottom. It takes more than one electron at once, but there the charge −1 lies 0.04 eV higher, so near that a negative U isn't shown. (−2/−4) lies 2.62 eV above the valence-band top and 3.47 eV below the conduction-band bottom. It takes more than one electron at once (negative U), and there the charge −3 lies 0.45 eV higher.", "Counting from the valence-band top, the study from r²SCAN's energies, in the same gap, has (+2/+1) at 1.37 eV; (+1/0) at 1.94 eV; (0/−1) at 2.29 eV; (−1/−2) at 2.31 eV; (−2/−4) at 2.55 eV.", "At a charge of −4, one O atom nearby moves 1.2 Å away from the site, and then has 1 Ge at 1.90 Å and 2 La at 2.35 Å, while 2 other O atoms move 1.0 to 1.1 Å. At a charge of −2, one O atom nearby moves 1.2 Å away from the site, and then has 1 Ge at 1.90 Å and 2 La at 2.30 to 2.37 Å, while 4 other O atoms move 0.6 to 1.1 Å, and two O have formed a bond of 1.48 Å. At a charge of 0, one O atom nearby moves 1.8 Å, into the empty site, and then has 2 O at 1.45 Å, while one other O atom moves 1.0 Å away from the site. At a charge of +1, with one unpaired electron and 74% of the atoms' spin on two O, one O atom nearby moves 2.9 Å, into the empty site, and then has 1 O at 1.32 Å, and 3 atoms have between them formed 2 O–O bonds of 1.32 to 1.48 Å. At a charge of +2, one O atom nearby moves 1.5 Å, into the empty site, and then has 2 O at 1.39 to 1.45 Å, while one other O atom moves 1.3 Å, and 4 atoms have between them formed 3 O–O bonds of 1.39 to 1.46 Å.", "At a charge of +1, HSE06 leaves a force of 1.3 eV/Å, net of any in the perfect cell, on an atom, so that state might gain up to some tenths of an eV by relaxing.", "At a charge of −2 at least one starting structure didn't settle, or rearranged the whole cell, and is left out. At a charge of −2 or above, the vacancy's holes can bond the anions around it in many ways. So further starting structures brought those anions together, or moved one towards the empty site. The most promising new structures, if any, were also relaxed in r²SCAN, and count where it finds them clearly lower. A still lower one isn't ruled out. Much of the conduction-band bottom lies on La, whose 4f levels r²SCAN misplaces, so the defect's levels are less sure than usual.", "The charge +1 is stable by only 0.03 eV, which is within this method's error, so it may not be stable at all. HSE06 often makes so wide a gap too narrow, by a few tenths of an eV or, in the widest, by over 2 eV, so levels may lie further from one edge or both than is given, and one just inside the true gap may be missed."], "on_the_method": {"known_error": "This sort of defect wasn't checked systematically, but donors' levels deeper than 0.1 eV were 0.3 eV from measured ones on average, and anion vacancies' 0.5 eV."}}, "run_times": {"this_property": ["Our DFT code, r²SCAN single point (24 atoms, 4×4×4 k-mesh): 19 s on 4 vCPUs (Intel Xeon 6975P-C).", "Our DFT code, HSE06 single point with band energies (24 atoms, 18 k-points, bands at 2 k-points): 72 s on 16 vCPUs (AMD EPYC).", "Our DFT code, r²SCAN single point with band energies (24 atoms, 80 k-points, bands at 4 k-points): 22 s on 4 vCPUs (AMD EPYC).", "Our DFT code, r²SCAN DFPT Γ-point phonons, permittivity and Born charges with their ground state (24 atoms, 4×4×4 k-mesh, further k-points of its own for the field's response): 65 s on 16 vCPUs (AMD EPYC).", "pydefect, finite-size charge corrections, 65 runs: 2 to 3 s each on 4 vCPUs, summing to 2.3 min.", "Its runs, timed or not, include those on the perfect crystal, and the semilocal search for the defect's structures."]}}